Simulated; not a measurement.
{"formula": "Mo2Ni8Pd", "space_group": "C2/m", "property": "orbital make-up of the electronic states", "method": {"name": "r²SCAN, with Löwdin's projections of the states", "program": "our DFT code", "known_error": "In our tests on 61 crystals, our DFT code and VASP agreed within 0.05 eV on a centre and 1 point on a share nine times in ten, but another choice of orbitals often changes a share by 10 to 60% of itself, and typically moves a centre by 0.1 eV, or by 0.3 for an early metal's d and 0.7 for a metal's p."}, "notes": ["Our DFT code projects the states on free atoms' orbitals, made orthogonal by Löwdin's method, and our own script averages over energy, so counts and shares are approximate.", "A shell's centre is the mean energy of the middle 80% of its filled states, over all its element's atoms, and its marks are the means around their 10% and 90% points. Its count includes its share of the bonds, so a formally empty shell has one too.", "Energies are from the Fermi level, and states are counted down to −12 eV, or −17 for Mo 4d. A shell may have gaps between its marks, so its centre is a mean and needn't be a level. Weight in a distant band can pull a mark far out, and the centre too.", "Densities of states are of both spins, and are converged to about 5%, except beside narrow peaks and in dips. Those at the Fermi level are averaged over about 0.1 eV, so beside a steep edge they take in its tail.", "The rest of the states lies in shells that aren't named, such as most elements' outer s, or in no orbital, as between the atoms. Most metals' empty p shells aren't projected on, so their neighbours' counts and shares take in part of that weight.", "The remaining notes are on the crystal's structure and ground state.", "r²SCAN can give a metal moments that are too large, or that the real one lacks, and can choose the wrong order."], "values": {"filled_shells": {"Mo 4d": {"electrons_per_atom": 5.4, "centre_eV": -3.19, "lower_mark_eV": -5.2, "upper_mark_eV": -0.6}, "Ni 3d": {"electrons_per_atom": 8.8, "centre_eV": -2.09, "lower_mark_eV": -4.1, "upper_mark_eV": -0.6}, "Pd 4d": {"electrons_per_atom": 9.3, "centre_eV": -3.51, "lower_mark_eV": -5.2, "upper_mark_eV": -0.9}}, "states_at_the_fermi_level_per_eV_per_atom": 1.06, "mean_states_per_eV_per_atom_in_ranges_from_the_fermi_level": {"−1.5 to 0 eV": 1.73, "−0.3 to 0 eV": 1.15, "0 to 0.3 eV": 0.94, "0 to 1.5 eV": 0.72}, "shares_at_the_fermi_level_percent": {"Ni 3d": 70, "Mo 4d": 17, "Pd 4d": 5, "the rest": 8}, "states_at_the_fermi_level_per_eV_per_atom_of_its_element": {"Mo 4d": 0.96, "Ni 3d": 1.02, "Pd 4d": 0.59}}, "structure": {"cell": {"a": 13.181, "b": 3.526, "c": 5.793, "beta": 105.22}, "sites": [["Mo", "4i", 0.2752, 0, 0.3542], ["Ni", "4i", 0.0876, 0, 0.4548], ["Ni", "4i", 0.1807, 0, 0.9096], ["Ni", "4i", 0.3609, 0, 0.8171], ["Ni", "4i", 0.4547, 0, 0.2815], ["Pd", "2a", 0, 0, 0]], "relaxed_in": "r²SCAN", "starting_structure": "a calculated one from the Alexandria database"}, "ground_state": {"method": "r²SCAN", "program": "our DFT code", "energy_above_hull_meV_per_atom": 87, "magnetic_order": "ferromagnetic"}, "notes_on_the_results": {"notes": ["Within 1.5 eV of the Fermi level the density of states, per eV and atom and averaged over about 0.1 eV, is highest (2.23) at the lower end of that range. Within 1.5 eV of the Fermi level it is lowest (0.56) at +0.75 eV."]}, "run_times": {"this_property": ["Our DFT code, r²SCAN single point with density of states (11 atoms, 847 k-points, 4,332-point k-mesh for the density of states, spin-polarised): 3.2 min on 16 vCPUs (AMD EPYC)."]}}